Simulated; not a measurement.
{"formula": "Ga2Al3O8", "space_group": "C2/m", "property": "magnetic moments under pressure", "method": {"name": "r²SCAN, from cells of slightly less and more volume with the shape and atoms relaxed, at 0 K", "program": "dft", "known_error": "In our tests of r²SCAN on three strongly magnetic metals, the net moment's fall with pressure was within 12% of the measured one in two of them, but three times too small in YFe₂, and in 29 crystals whose d ln m/d ln V was 1 or more, another meta-GGA found no magnetic order in half, and typically differed by a factor of two in the rest."}, "notes": ["The remaining notes are on the crystal's structure and ground state.", "Without a U, r²SCAN can turn an insulating oxide or halide with moments into a metal.", "r²SCAN can give a metal moments that are too large, or that the real one lacks, and can choose the wrong order."], "structure": {"cell": {"a": 9.738, "b": 5.708, "c": 4.899, "beta": 111.75}, "sites": [["Ga", "4i", 0.3152, 0, 0.8567], ["Al", "2a", 0, 0, 0], ["Al", "4h", 0, 0.2595, 0.5], ["O", "4i", 0.1103, 0, 0.7439], ["O", "4i", 0.3874, 0, 0.2647], ["O", "8j", 0.1095, 0.2364, 0.2554]], "relaxed_in": "r²SCAN", "starting_structure": "a calculated one from the Alexandria database"}, "values": {"log_moment_slope_with_log_volume": 0.11, "hydrostatic_bulk_modulus_GPa": 191}, "ground_state": {"method": "r²SCAN", "program": "dft", "energy_above_hull_meV_per_atom": 94, "magnetic_order": "ferromagnetic"}, "notes_on_the_results": {"notes": ["With 2% less and more volume (steps of 0.02 in ln V), and the shape and atoms relaxed, in the same magnetic order, the pressure changes by +3.98 and −3.68 GPa, which is a bulk modulus of 191 GPa. Each 1% of volume changes a by 0.32%, b by 0.31% and c by 0.31%, and the angles too.", "The integral of the spin density's size, which is 0.09 μB per atom, changes by −0.22% when squeezed and by +0.22% when stretched, so d ln m/d ln V is 0.11. The net moment doesn't change."]}, "run_times": {"this_property": ["r²SCAN relaxation in a fixed cell, 7 runs (13 atoms, 750 k-points, spin-polarised): from 23 s (2 steps) to 62 s (5 steps) on 16 vCPUs (AMD EPYC), summing to 4.7 min."]}}